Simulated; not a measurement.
{"formula": "YAl3N4", "space_group": "Cm", "property": "a dopant's or impurity's charge states, levels and formation energy", "of": {"defect": "interstitial Mg"}, "series": ["Guests between the atoms in YAl3N4 (Cm)", "Mg between the atoms in different crystals"], "results": {"r²SCAN": {"method": {"name": "r²SCAN supercell at one k-point, searched from several starting structures in PBEsol, with more supplied afterwards, corrected for its size, and set against HSE06's band edges, with the energies of the states that are stable or nearly so from a larger supercell of 144 atoms", "program": "VASP 6.6.1 for the supercells and the alignment of the band edges, and our DFT code for the host's permittivities, gap in HSE06 and competing phases, with our own scripts for the search, the relaxations and the size correction", "known_error": "As it's run here, against 10 measured levels of interstitials (all in Si or Ge), this method was 0.08 eV off on average, or 7% of the gap (18% at worst), where guessing mid-gap is 27% off. Any that it didn't find in the gap (2) count as at its edge. That passed our mark. The tests of the method as it's run here weren't blind: the calculation, and our rules for which values count, were refined after results on those cases had been seen, though nothing was fitted to them. Formation energies were checked only for 8 interstitial 3d metals in Si, and were 0.43 eV (16%) from measured ones on average, and mostly too low.", "formation_energies": "They are VASP's, all raised by 0.04 eV, which is our DFT code's difference from it on single points at a charge of +2, each with its own elements. That is because VASP's PAW files here are lighter."}, "values": {"host_band_gap_in_HSE06_eV": 3.71, "stable_charges": [2, 0], "further_charges_may_be_stable": true, "transition_levels": [{"charges": "+2/0", "above_valence_band_eV": 3.35, "below_conduction_band_eV": 0.36}], "formation_energy_with_fermi_level_at_valence_band_top_eV": {"+2": -4.41, "+1": -1.02, "0": 2.3}, "formation_energy_with_fermi_level_in_mid_gap_eV": -0.7, "growth_for_these_energies": {"favours_the_defect": "most", "chemical_potentials_from_elements_at_0_K_eV": {"Mg": 0.0}, "in_equilibrium_with": ["elemental Mg"]}, "capture_of_a_carrier": {"charge_before": 0, "captures": "hole", "zero_phonon_line_eV": 3.32, "relaxation_energy_eV": 0.73, "mean_phonon_energy_meV": 59, "huang_rhys_factor": null, "classical_barrier_to_nonradiative_capture_eV": 2.29, "emission_peak_if_radiative_eV": 2.59, "emission_width_at_300_K_eV": 0.54}}, "bader_charges": {"method": "Bader's partition of r²SCAN's density in our DFT code, on VASP's structures and spins, in units of e. They are usually much smaller than formal charges.", "by_the_cell's_charge": {"+2": {"guest": 1.68, "nearest_neighbours": [{"element": "N", "count": 4, "mean_charge": -2.36, "in_the_perfect_crystal": -2.27}]}, "0": {"guest": 1.68, "nearest_neighbours": [{"element": "N", "count": 4, "mean_charge": -2.39, "in_the_perfect_crystal": -2.27}]}}}, "second_code": {"method": "Our DFT code repeated the stable states in r²SCAN as single points on VASP's structures and spins, with its own PAW files and its own energies of the elements. It then searched each for a lower electronic state, with the spin free and the atoms held. The structures, the band edges, any change in a larger supercell and any hydrogen-like estimate are taken from the first calculation, so those aren't checked.", "levels_above_valence_band": {"(+2/0)": {"VASP_eV": 3.35, "dft_eV": 3.36, "difference_as_percent_of_the_gap": 0.2}}, "formation_energy_from_the_elements_in_mid_gap": {"VASP_eV": -0.74, "dft_eV": -0.7, "difference_as_percent": 5.8}, "search_by_charge": {"+2": "It found no state more than 0.05 eV lower.", "0": "It found no state more than 0.05 eV lower."}}}, "HSE06": {"method": {"name": "HSE06 supercell at one k-point, with the atoms relaxed from where r²SCAN left them after a search in PBEsol, and from the structures that were supplied afterwards, and corrected for its size, with r²SCAN's changes of energy in a larger supercell of 144 atoms", "program": "Our DFT code, after the semilocal runs in VASP 6.6.1, with our own scripts for the search, the relaxations and the size correction", "known_error": "As it's run here, against 9 measured levels of interstitials (all in Si or Ge), this method was 0.13 eV off on average, or 12% of the gap (28% at worst), where guessing mid-gap is 26% off. Any that it didn't find in the gap (2) count as at its edge. That missed our pass mark, since it lacked over a fifth of the levels. It gave no value for 1 more. The tests of the method as it's run here weren't blind: the calculation, and our rules for which values count, were refined after results on those cases had been seen, though nothing was fitted to them."}, "values": {"host_band_gap_eV": 3.73, "stable_charges": [2, 0], "further_charges_may_be_stable": true, "transition_levels": [{"charges": "+2/0", "above_valence_band_eV": 3.32, "below_conduction_band_eV": 0.41}]}, "second_code": {"method": "For a random sample, VASP repeated this study in HSE06 with its own PAW files, from the same structures of r²SCAN's and those that were supplied, which it relaxed. It shares the host's gap, the step from the supercell's k-point to the valence-band top, the permittivity and r²SCAN's changes in a larger supercell. It tried only the spins that those structures had, and made no search for a lower state.", "levels_above_valence_band": {"(+2/0)": {"dft_eV": 3.32, "VASP_eV": 3.33, "difference_as_percent_of_the_gap": 0.0}}, "formation_energy_from_the_elements_in_mid_gap": {"dft_eV": -0.68, "VASP_eV": -0.64, "difference_as_percent": 5.6}}}, "DD-RSH-CAM": {"method": {"name": "DD-RSH-CAM supercell at one k-point, with the atoms relaxed from where r²SCAN left them after a search in PBEsol, and from the structures that were supplied afterwards, and corrected for its size, with r²SCAN's changes of energy in a larger supercell of 144 atoms", "program": "Our DFT code, after the semilocal runs in VASP 6.6.1, with our own scripts for the search, the relaxations and the size correction", "known_error": "As it's run here, against 9 measured levels of interstitials (all in Si or Ge), this method was 0.23 eV off on average, or 20% of the gap (54% at worst), and mostly too high, where guessing mid-gap is 26% off. Any that it didn't find in the gap (2) count as at its edge. That missed our pass mark, since it lacked over a fifth of the levels. It gave no value for 1 more. The tests of the method as it's run here weren't blind: the calculation, and our rules for which values count, were refined after results on those cases had been seen, though nothing was fitted to them."}, "values": {"host_band_gap_eV": 4.26, "stable_charges": [2, 0], "further_charges_may_be_stable": true, "transition_levels": [{"charges": "+2/0", "above_valence_band_eV": 3.75, "below_conduction_band_eV": 0.5}]}, "second_code": {"method": "For a random sample, VASP repeated this study in DD-RSH-CAM with its own PAW files, from the same structures of r²SCAN's and those that were supplied, which it relaxed. It shares the host's gap, the step from the supercell's k-point to the valence-band top, the permittivity and r²SCAN's changes in a larger supercell. It tried only the spins that those structures had, and made no search for a lower state.", "levels_above_valence_band": {"(+2/0)": {"dft_eV": 3.75, "VASP_eV": 3.75, "difference_as_percent_of_the_gap": 0.0}}}}}, "agreement": "The functionals r²SCAN, HSE06 and DD-RSH-CAM agree that this defect can turn positive (a donor level), and that it is stable at a charge of +2 and 0. A level counts here however deep it is, and needn't dope the crystal. Further charges may be stable in each. The one level that can be compared is (+2/0): r²SCAN, HSE06 and DD-RSH-CAM put it 90%, 89% and 88% of the way up their gaps, and differ by 2% of the gap. These results aren't independent: they share the structures that were supplied, the hybrids otherwise start from r²SCAN's structures and spins, or from each other's, and try no other charge, and r²SCAN takes HSE06's band edges.", "formation_energy_from_the_elements_in_mid_gap": {"about": "The guest comes from its element at 0 K, and any atom that it replaces returns to its own, so no compound limits their chemical potentials. The Fermi level is in the middle of HSE06's gap, and each method has its own lowest charge there. The elements have r²SCAN's structures and magnetic orders in each method, but for weak moments and moves worth under 0.05 eV, and any change that r²SCAN found in a larger supercell is added in each. Unless it's noted otherwise, the r²SCAN and rev-vdW-DF2 values are VASP's, shifted by our DFT code's difference from it on single points in r²SCAN. The HSE06 value comes from the same code and supercells as its levels, with no dispersion forces. The rev-vdW-DF2 value comes from single points in VASP on r²SCAN's structures and spins, at each charge within 0.5 eV of the lowest in r²SCAN. HSE06's and rev-vdW-DF2's formation energies haven't been checked against measurements.", "r²SCAN": {"program": "VASP, shifted towards our DFT code", "charge": 2, "energy_eV": -0.7}, "HSE06": {"program": "our DFT code", "charge": 2, "energy_eV": -0.68, "by_charge_with_fermi_level_at_valence_band_top_eV": {"+2": -4.41, "0": 2.24}}, "rev-vdW-DF2": {"program": "VASP, shifted towards our DFT code", "charge": 2, "energy_eV": -0.09}, "agreement": {"on_the_sign": "too near zero to tell", "spread_eV": 0.61, "spread_as_percent_of_the_mean_size": 124}}, "explaining_quantities": {"about": "These are for the first supercell, and the charges that came out stable, except those whose energy is only an estimate. Each functional relaxes from the last one's structure, and stops once it's predicted to gain under 8 meV more (16 in r²SCAN, after its first step), so distances may be a few hundredths of an Å off its own minimum, or still the last one's. One k-point can split bonds that should be equal, by as much as 6% for a soft centre in a narrow gap, and so a splitting of that size doesn't show a real distortion. A guest's move off its site may be false too. Orbitals are Kohn–Sham ones at the supercell's one k-point, which misses the band edges, and count from that functional's own valence-band top with no correction for the cell's charge, so they aren't transition levels. The nearest atoms needn't all be bonded.", "host_band_edges_on_r²SCAN's_structure_with_the_mean_potentials_aligned": {"r²SCAN": {"valence_band_top_eV": 0.0, "conduction_band_bottom_eV": 2.99}, "HSE06": {"valence_band_top_eV": -0.67, "conduction_band_bottom_eV": 3.04}}, "host_static_permittivity_in_r²SCAN_principal_values": [9.7, 9.8, 11.6], "r²SCAN": {"moments_and_shares": "within VASP's atomic spheres", "by_charge": {"+2": {"nearest_atoms_Å": {"N": [1.91, 2.03, 2.03, 2.31]}, "largest_move_of_a_host_atom_Å": 2.33, "the_cell's_moment_μB": 0, "highest_filled_orbital": {"eV": 0.14, "percent_on_the_guest": 1}, "lowest_empty_orbital": {"eV": 3.56, "percent_on_the_guest": 1}}, "0": {"nearest_atoms_Å": {"N": [1.94, 2.02, 2.02, 2.26]}, "largest_move_of_a_host_atom_Å": 2.51, "the_cell's_moment_μB": 0, "highest_filled_orbital": {"eV": 2.28, "percent_on_the_guest": 0}, "lowest_empty_orbital": {"eV": 3.6, "percent_on_the_guest": 0}}}}, "HSE06": {"moments_and_shares": "Hirshfeld's and Voronoi's, in our DFT code", "by_charge": {"+2": {"nearest_atoms_Å": {"N": [1.91, 2.03, 2.03, 2.32]}, "largest_move_of_a_host_atom_Å": 2.32, "the_cell's_moment_μB": 0, "highest_filled_orbital": {"eV": 0.15, "percent_on_the_guest": 1}, "lowest_empty_orbital": {"eV": 4.4, "percent_on_the_guest": 1}}, "0": {"nearest_atoms_Å": {"N": [1.94, 2.02, 2.02, 2.27]}, "largest_move_of_a_host_atom_Å": 2.5, "the_cell's_moment_μB": 0, "highest_filled_orbital": {"eV": 2.53, "percent_on_the_guest": 0}, "lowest_empty_orbital": {"eV": 4.39, "percent_on_the_guest": 0}}}}, "DD-RSH-CAM": {"moments_and_shares": "Hirshfeld's and Voronoi's, in our DFT code", "by_charge": {"+2": {"nearest_atoms_Å": {"N": [1.91, 2.03, 2.03, 2.33]}, "largest_move_of_a_host_atom_Å": 2.33, "the_cell's_moment_μB": 0, "highest_filled_orbital": {"eV": 0.12, "percent_on_the_guest": 1}, "lowest_empty_orbital": {"eV": 5.0, "percent_on_the_guest": 1}}, "0": {"nearest_atoms_Å": {"N": [1.94, 2.02, 2.02, 2.28]}, "largest_move_of_a_host_atom_Å": 2.51, "the_cell's_moment_μB": 0, "highest_filled_orbital": {"eV": 2.7, "percent_on_the_guest": 0}, "lowest_empty_orbital": {"eV": 5.05, "percent_on_the_guest": 0}}}}}, "structure": {"host": {"relaxed_in": "r²SCAN", "relaxed_by": "our DFT code", "cell": {"a": 11.845, "b": 3.271, "c": 5.736, "beta": 118.34}, "sites": [["Y", "2a", 0, 0, 0], ["Al", "2a", 0.2359, 0, 0.8852], ["Al", "2a", 0.4979, 0, 0.4855], ["Al", "2a", 0.7508, 0, 0.414], ["N", "2a", 0.053, 0, 0.6809], ["N", "2a", 0.3036, 0, 0.2896], ["N", "2a", 0.5731, 0, 0.2669], ["N", "2a", 0.7878, 0, 0.784]], "starting_structure": "an ordered model of a disordered alloy, made by putting other elements into a structure from the Materials Project or the Crystallography Open Database and relaxing it with the learned potential PET-OMat"}, "defect_in_r²SCAN": {"supercell_vectors_Å": [[0.0, -9.812, 0.0], [9.133, 0.0, 5.029], [-8.634, -4.906, 5.067]], "the_16_nearest_atoms_from_the_guest_by_charge_Å": {"+2": [["N", 1.16, 0.0, -1.52], ["N", -0.13, 1.45, 1.41], ["N", -0.13, -1.45, 1.41], ["N", -2.15, 0.0, -0.85], ["Y", -2.19, 0.0, 1.48], ["Al", 2.8, 0.0, -0.6], ["N", 2.57, 0.0, 1.44], ["Al", 1.67, 1.6, 2.02], ["Al", 1.67, -1.6, 2.02], ["Al", 0.99, 1.64, -2.45], ["Al", 0.99, -1.64, -2.45], ["Y", -0.43, 3.18, 0.15], ["Y", -0.43, -3.18, 0.15], ["Al", -1.66, 0.0, -2.77], ["Al", -0.7, 1.71, 3.11], ["Al", -0.7, -1.72, 3.11]], "0": [["N", 1.23, 0.0, -1.5], ["N", 0.03, 1.44, 1.41], ["N", 0.03, -1.44, 1.41], ["N", -2.06, 0.0, -0.94], ["Y", -2.26, -0.02, 1.54], ["Al", 2.89, 0.0, -0.6], ["N", 2.7, 0.0, 1.42], ["Al", 1.09, -1.62, -2.46], ["Al", 1.09, 1.63, -2.46], ["Al", 1.81, 1.58, 2.06], ["Al", 1.81, -1.58, 2.06], ["Y", -0.4, 3.16, 0.17], ["Y", -0.41, -3.16, 0.17], ["Al", -1.55, 0.0, -2.83], ["Al", -0.55, 1.67, 3.1], ["Al", -0.55, -1.67, 3.1]]}}}, "notes": {"on all the methods": ["Charges from +2 to 0 were calculated, in a supercell of 72 atoms whose images lie 9.8 Å apart. There, at one mean-value k-point, away from Γ, VASP relaxed 96 defect structures with PBEsol, and then, with r²SCAN, the best at each charge that the defect held. A relaxation stops, often at its first step in the second functional, once it is predicted to gain under 4 meV more in the first or 8 meV in the second (16 after its first step), and that gain is counted. One that runs out of steps may have up to 50 meV left. The size correction (after Kumagai and Oba) uses a static permittivity of 9.7 to 11.6 by axis. Of the structures in PBEsol, 36 began from random places, at charges of +2, +1 and 0, and six of these came to no usable end. Where PBEsol left other forms near the best there, the lowest few were relaxed in r²SCAN too. Last, three in PBEsol began from the best structure of a nearby charge. That stage, with its finds carried to nearby charges, lowered the first supercell's own state by 0.66 eV at 0. After all that, three more structures were supplied, since other runs of ours suggested a lower state or a further stable charge. At +2 and +1 there were two that we had reached by relaxations, at this charge or others, from a starting structure with the guest in a host atom's place and that atom beside it. At 0 there was one that we had reached by relaxations, at this charge or others, from a structure that our searches by DFT had found for another guest in this crystal. Each was relaxed in r²SCAN in the first supercell and, if it was sound there, in the larger one, which decides. That lowered r²SCAN's own state by 1.06 eV at +2, 1.27 eV at +1 and 0.58 eV at 0. Each form that we had reached so was also tried in PBEsol at any nearby charge where it seemed promising, and only the best were supplied.", "But for what was supplied, only its likeliest places and some random ones were calculated, so a lower one may have been missed.", "A guest that takes a host atom's site, and leaves that atom between the others, can count as this defect too, but the search often misses such forms. The values aren't compared with those of the two as separate defects, which may cost less.", "At a charge of +2 and 0 it has in effect taken one Y's site in the first supercell, so the atom without a site is the host's.", "Only the nearest neighbours are listed, so longer bonds may be left out.", "Every value leaves out spin–orbit coupling, which in r²SCAN hardly changes the host's gap.", "The host was relaxed with its symmetry kept. On a coarser k-mesh that both codes took, VASP's gap with the supercell's PAW files differs from our DFT code's in HSE06 by −0.021 eV (−0.6%), and in DD-RSH-CAM by −0.032 eV (−0.8%).", "DD-RSH-CAM's share of exact exchange comes from the electronic permittivity in r²SCAN, and wasn't made self-consistent. Fitted to the screening in the random-phase approximation on r²SCAN's bands, its inverse range is 1.39 Å⁻¹.", "The search can still miss a lower structure. In 91 settled defects of a random sample, twelve further random starting structures at each charge that they held lowered the least energy at some Fermi level by over 0.1 eV in 11, in r²SCAN's first supercell. The median of those falls was 0.4 eV (17% of the gap), and the largest 1.9 eV. Counting unstable charges too, 27 of 424 states fell by over 0.1 eV. This record's values include no such further random structures.", "To scale any error here, 0.1 eV is 2.7% of this crystal's gap in HSE06. The tests and other runs of ours that the methods' notes cite mostly used earlier builds of the programs."], "on r²SCAN": ["Aligned by the mean electrostatic potential, HSE06's valence-band top lies 0.67 eV below r²SCAN's, and its conduction-band bottom 0.05 eV above r²SCAN's, whose gap is 2.99 eV with the supercell's settings. Unless it is said below, a deep level stays put while those edges move, so its depth changes by that edge's shift.", "With r²SCAN, VASP also relaxed the states that are stable or nearly so in a larger supercell, of 144 atoms whose images lie 12.4 Å apart, and corrected them likewise. That changed their energies by +0.33 eV at +2, +0.28 eV at +1 and +0.24 eV at 0. The results include those changes, while the structures and the relaxation that follows a capture are the first cell's. Any other charge takes the change of the nearest one that was repeated. Counting from the valence-band top, the first cell alone gave (+2/0) at 3.40 eV. A still larger cell might move the formation energy by up to as much again, either way.", "The level (+2/0) takes more than one electron at once, but there the charge +1 lies 0.04 eV higher, so near that a negative U isn't shown.", "At a charge of +2, it has 4 N at 1.91 to 2.31 Å, and one Y atom has moved 2.3 Å away from it. At a charge of 0, it has 4 N at 1.94 to 2.26 Å, and one Y atom has moved 2.5 Å away from it.", "At a charge of 0 the defect can capture a hole from the valence-band top, which frees 3.32 eV. The atoms then move, by 5.8 amu^½ Å in mass-weighted distance, and give 0.73 eV to phonons, so the emission peaks at 2.59 eV. Of that relaxation, 0.12 eV is the correction for the cell's size, mostly for the ions' polarisation beyond it. The motion and its forces are only those within the cell. By the forces that set off that motion, the phonons' mean energy is 59 meV. That makes the band 0.49 eV wide at half its height in the cold, and 0.54 eV at 300 K. The two states' parabolas cross 2.3 eV up, which is the classical barrier to capture without light. Any error in HSE06's gap passes into these energies. This capture is at the level (+1/0), 3.32 eV above the valence-band top and 0.39 eV below the conduction-band bottom. That isn't among the levels above, since the state at a charge of +1 misses being stable by 0.04 eV where it comes nearest. In that state, with one unpaired electron and 43% of the atoms' spin on one Y, it has 4 N at 1.92 to 2.29 Å, and one Y atom has moved 2.4 Å away from it. Stiff modes rule the phonons' mean energy, and far softer ones the atoms' motion, so that Huang–Rhys factor can't be trusted. The hole is taken from its band's edge, though by this method it first traps itself in this crystal, by perhaps 0.18 eV, which would lower the zero-phonon line by as much. In our tests of an earlier version of this method in GaN, emission peaks were 0.15 to 0.9 eV too low, or 4 to 26% of its gap.", "The study stops at a charge of 0, though the defect may have room for more electrons. So a level may be missing, and the formation energy too high where the Fermi level is high. Runs beyond it were made, but some didn't settle or moved atoms too far out for this cell.", "With the Fermi level less than 2.20 eV above the valence-band top its energy is below zero, so it would form until it had pushed the Fermi level back.", "HSE06 often makes so wide a gap too narrow, by a few tenths of an eV or, in the widest, by over 2 eV, so levels may lie further from one edge or both than is given, and one just inside the true gap may be missed. The edges' error also passes into the formation energies of charged states, and of those with a shallow or localised carrier.", "The chemical potentials rest on energies at 0 K in r²SCAN, by our DFT code, of the elements, the host and any competing phases, each relaxed within its symmetry and searched for lower magnetic states in small cells. Those phases were picked from lists of known and predicted crystals by earlier calculations and learned potentials' estimates, so one may have been missed. Unmeasured cells that seem to be only the host with a little of the guest weren't counted."], "on HSE06": ["Our DFT code then relaxed the perfect cell and seven of the defect's structures in HSE06, on the same lattice. The perfect cell's atoms moved by up to 0.01 Å, which gained 0.02 eV, and the defect's structures were given the same moves beforehand. The valence-band top and the gap of 3.73 eV are HSE06's by our DFT code for the crystal's own cell, whose atoms were relaxed likewise, but on a k-mesh and with its symmetry kept. That widened the gap by 0.02 eV.", "At each structure's end our DFT code searched for a lower electronic state, with the net spin free. The atoms were held in that search, so it can miss a state that is lower only once they have moved. For the states that count it found none more than 0.03 eV lower.", "Last, this hybrid relaxed the defect straight from each supplied structure. At +2, +1 and 0 that gave the state that counts, whose gain on relaxing is from there.", "With r²SCAN, VASP also relaxed the states that are stable or nearly so in a larger supercell, of 144 atoms whose images lie 12.4 Å apart, and corrected them likewise. That changed their energies by +0.33 eV at +2, +0.28 eV at +1 and +0.24 eV at 0. HSE06 wasn't run in that cell, and its energies at those charges are given the same changes. Any other charge takes the change of the nearest one that was repeated.", "As the Fermi level rises through the gap, the defect's charge goes from +2 to 0. (+2/0) lies 3.32 eV above the valence-band top and 0.41 eV below the conduction-band bottom. It takes more than one electron at once, but there the charge +1 lies 0.09 eV higher, so near that a negative U isn't shown. No negative state was found to be stable in the gap.", "Counting from the valence-band top, the study from r²SCAN's energies, in HSE06's gap of 3.71 eV on r²SCAN's structure, has (+2/0) at 3.35 eV.", "At a charge of +2, it has 4 N at 1.91 to 2.32 Å, and one Y atom has moved 2.3 Å away from it. At a charge of 0, it has 4 N at 1.94 to 2.27 Å, and one Y atom has moved 2.5 Å away from it.", "The defect's own relaxation in HSE06 gained 0.01 eV at +2, 0.01 eV at +1 and 0.01 eV at 0.", "The following capture's numbers are only for information, and aren't settled, since one of its two states isn't counted as stable. At a charge of 0 the defect can capture a hole from the valence-band top, which frees 3.24 eV. The atoms then move, by 5.8 amu^½ Å in mass-weighted distance, and give 0.82 eV to phonons, so the emission peaks at 2.41 eV. Of that relaxation, 0.11 eV is the correction for the cell's size, mostly for the ions' polarisation beyond it. The motion and its forces are only those within the cell. By the forces that set off that motion, the phonons' mean energy is 59 meV, and so the Huang–Rhys factor is 14. That makes the band 0.52 eV wide at half its height in the cold, and 0.57 eV at 300 K. The two states' parabolas cross 1.8 eV up, which is the classical barrier to capture without light. Any error in HSE06's gap passes into these energies. This capture is at the level (+1/0), 3.24 eV above the valence-band top and 0.49 eV below the conduction-band bottom. That isn't among the levels above, since the state at a charge of +1 misses being stable by 0.09 eV where it comes nearest. In that state, with one unpaired electron and 39% of the atoms' spin on one Y and one Al, it has 4 N at 1.92 to 2.30 Å, and one Y atom has moved 2.4 Å away from it.", "The study stops at a charge of 0, though the defect may have room for more electrons. So a level may be missing where the Fermi level is high. Runs beyond it were made, but some didn't settle or moved atoms too far out for this cell.", "HSE06 often makes so wide a gap too narrow, by a few tenths of an eV or, in the widest, by over 2 eV, so levels may lie further from one edge or both than is given, and one just inside the true gap may be missed."], "on DD-RSH-CAM": ["Our DFT code then relaxed the perfect cell and seven of the defect's structures in DD-RSH-CAM, on the same lattice. The perfect cell's atoms moved by up to 0.01 Å, which gained 0.03 eV, and the defect's structures were given the same moves beforehand. The valence-band top and the gap of 4.26 eV are DD-RSH-CAM's by our DFT code for the crystal's own cell, whose atoms were relaxed likewise, but on a k-mesh and with its symmetry kept. That widened the gap by 0.04 eV. DD-RSH-CAM's share of exact exchange falls from 100% at short range to 20% at long range, which is the inverse of the crystal's electronic permittivity, and is half way between at 0.3 Å.", "At each structure's end our DFT code searched for a lower electronic state, with the net spin free. The atoms were held in that search, so it can miss a state that is lower only once they have moved. For the states that count it found none more than 0.03 eV lower.", "Last, this hybrid relaxed the defect straight from each supplied structure. At +2, +1 and 0 that gave the state that counts, whose gain on relaxing is from there.", "With r²SCAN, VASP also relaxed the states that are stable or nearly so in a larger supercell, of 144 atoms whose images lie 12.4 Å apart, and corrected them likewise. That changed their energies by +0.33 eV at +2, +0.28 eV at +1 and +0.24 eV at 0. DD-RSH-CAM wasn't run in that cell, and its energies at those charges are given the same changes. Any other charge takes the change of the nearest one that was repeated.", "As the Fermi level rises through the gap, the defect's charge goes from +2 to 0. (+2/0) lies 3.75 eV above the valence-band top and 0.50 eV below the conduction-band bottom. It takes more than one electron at once, but there the charge +1 lies 0.07 eV higher, so near that a negative U isn't shown. No negative state was found to be stable in the gap.", "Counting from the valence-band top, the study from r²SCAN's energies, in HSE06's gap of 3.7 eV, has (+2/0) at 3.35 eV. That puts (+2/0) 0.36 eV below HSE06's conduction-band bottom.", "At a charge of +2, it has 4 N at 1.91 to 2.33 Å, and one Y atom has moved 2.3 Å away from it. At a charge of 0, it has 4 N at 1.94 to 2.28 Å, and one Y atom has moved 2.5 Å away from it.", "The defect's own relaxation in DD-RSH-CAM gained 0.03 eV at +2, 0.03 eV at +1 and 0.03 eV at 0.", "The following capture's numbers are only for information, and aren't settled, since one of its two states isn't counted as stable. At a charge of 0 the defect can capture a hole from the valence-band top, which frees 3.68 eV. The atoms then move, by 5.7 amu^½ Å in mass-weighted distance, and give 0.84 eV to phonons, so the emission peaks at 2.84 eV. Of that relaxation, 0.10 eV is the correction for the cell's size, mostly for the ions' polarisation beyond it. The motion and its forces are only those within the cell. By the forces that set off that motion, the phonons' mean energy is 59 meV, and so the Huang–Rhys factor is 14. That makes the band 0.53 eV wide at half its height in the cold, and 0.58 eV at 300 K. The two states' parabolas cross 2.4 eV up, which is the classical barrier to capture without light. Any error in DD-RSH-CAM's gap passes into these energies. This capture is at the level (+1/0), 3.68 eV above the valence-band top and 0.57 eV below the conduction-band bottom. That isn't among the levels above, since the state at a charge of +1 misses being stable by 0.07 eV where it comes nearest. In that state, with one unpaired electron and 47% of the atoms' spin on two Y and one Al, it has 4 N at 1.92 to 2.31 Å, and one Y atom has moved 2.4 Å away from it.", "The study stops at a charge of 0, though the defect may have room for more electrons. So a level may be missing where the Fermi level is high. Runs beyond it were made, but some didn't settle or moved atoms too far out for this cell."]}, "run_times": ["HSE06 single point, with a search for lower states, in our DFT code (72 atoms): 175 s on 8 vCPUs (AMD EPYC).", "HSE06 relaxation, with a search for lower states, in our DFT code, 5 runs (72 to 73 atoms): 117 to 839 s each on 8 vCPUs (AMD EPYC, Intel Xeon).", "HSE06 band edges of the host in our DFT code (8 atoms): 15 s on 16 vCPUs (AMD EPYC).", "HSE06 relaxation of the host's own cell in our DFT code (8 atoms): 34 s on 8 vCPUs (AMD EPYC).", "HSE06 band edges of the host in our DFT code (8 atoms): 35 s on 8 vCPUs (Intel Xeon).", "DD-RSH-CAM single point, with a search for lower states, in our DFT code (72 atoms): 261 s on 8 vCPUs (AMD EPYC).", "DD-RSH-CAM relaxation, with a search for lower states, in our DFT code, 5 runs (72 to 73 atoms): 179 to 1,644 s each on 8 vCPUs (AMD EPYC, Intel Xeon).", "DD-RSH-CAM band edges of the host in our DFT code (8 atoms): 25 s on 16 vCPUs (AMD EPYC).", "DD-RSH-CAM relaxation of the host's own cell in our DFT code (8 atoms): 42 s on 8 vCPUs (AMD EPYC).", "DD-RSH-CAM band edges of the host in our DFT code (8 atoms): 39 s on 8 vCPUs (AMD EPYC).", "HSE06 relaxation, with a search for lower states, in our DFT code, 4 runs (73 atoms): 16 to 20 s each on one H100.", "HSE06 single point, with a search for lower states, in our DFT code (73 atoms): 15 s on one H100.", "DD-RSH-CAM relaxation, with a search for lower states, in our DFT code, 4 runs (73 atoms): 24 to 33 s each on one H100.", "DD-RSH-CAM single point, with a search for lower states, in our DFT code (73 atoms): 22 s on one H100.", "HSE06 single point of a reference in our DFT code (2 atoms): 24 s on 8 vCPUs (AMD EPYC).", "r²SCAN single point, with a search for lower states, in our DFT code, 3 runs (72 to 73 atoms): 27 to 43 s each on 8 vCPUs (AMD EPYC).", "r²SCAN single point of a reference in our DFT code (2 atoms): 3 s on 8 vCPUs (AMD EPYC)."]}